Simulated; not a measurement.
{"formula": "Ni3Al9Si", "space_group": "P6_3/mmc", "property": "relaxed structure and formation energy", "method": {"name": "r²SCAN", "program": "dft", "known_error": "On alloys and other crystals with few anions or none in our tests, it missed measured formation enthalpies by 0.05 eV per atom and volumes by 1.5% on average. Its competing phases and elements may have used any of our builds. Put on one zero, their energies agreed within 0.13 meV per atom in nine of ten, but about one magnetic run in fifty ended in another state."}, "notes": ["A learned potential took the relaxation's first steps, and DFT finished it. No distortion of lower symmetry was looked for, except any that an order of spins or orbitals brings, so the crystal may be unstable against one.", "The hull is built from a list of measured and predicted phases of these elements, in the same method. Most of those were relaxed by a learned potential and then loosely by DFT, which in a few left the potential's cell as it was.", "In our tests the cohesive energies of 22 transition metals missed by 0.4 eV per atom on average, and a compound carries its elements' errors in proportion.", "The states at the Fermi level are averaged over about 0.1 eV.", "A label such as Al1 counts that element's sites, in the structure's order.", "The formation energy is relative to ferromagnetic fcc Ni, fcc Al and diamond Si.", "Our list of phases has no other structure of this formula, so none was compared."], "values": {"formation_energy_eV_per_atom": -0.306, "energy_above_hull_meV_per_atom": 75, "cohesive_energy_eV_per_atom": 4.23, "band_gap_eV": 0.0, "states_at_fermi_level_per_eV_per_atom": 0.36, "unenhanced_sommerfeld_coefficient_mJ_per_K2_per_mol_of_atoms": 0.84, "density_g_per_cm3": 4.13, "volume_Å3_per_atom": 13.83, "magnetic_order": "none", "dimensions_of_bonding": 3, "is_polar": false, "nearest_neighbours_Å": {"Ni–Al": 2.4, "Ni–Si": 2.42}, "neighbours": {"Ni": "8 Al (2 at 2.40, 2 at 2.55 and 4 at 2.69 Å), 2 Si at 2.42 Å and 2 Ni at 2.71 Å [icosahedron]", "Al1": "2 Ni at 2.40 Å (168° apart) and 10 Al (4 at 2.74, 2 at 2.82 and 4 at 2.84 Å)", "Al2": "3 Ni (1 at 2.55 and 2 at 2.69 Å), 1 Si at 2.69 Å and 9 Al at 2.74 to 2.91 Å", "Si": "6 Ni at 2.42 Å and 6 Al at 2.69 Å [icosahedron]"}, "shortest_distances_of_other_pairs_Å": {"Si–Si": 3.69}, "lowest_mixture_of_other_formulas": [{"formula": "NiAl3", "space_group": "Pnma", "share_of_atoms": 0.923, "formation_energy_eV_per_atom": -0.412, "structure_is_from": "the Materials Project"}, {"formula": "Si", "share_of_atoms": 0.077}], "energy_above_that_mixture_meV_per_atom": 75}, "structure": {"cell": {"a": 7.497, "c": 7.386}, "sites": [["Ni", "6h", 0.1207, 0.2414, 0.25], ["Al", "6h", 0.4587, 0.9174, 0.25], ["Al", "12k", 0.2038, 0.4076, 0.5633], ["Si", "2a", 0, 0, 0]], "relaxed_in": "r²SCAN", "before_relaxation": {"source": "a guess, made by putting other elements into another crystal's structure, and relaxing or resizing it with learned potentials", "space_group": "P6_3/mmc", "cell": {"a": 7.428, "c": 7.482}, "sites": [["Ni", "6h", 0.119, 0.238, 0.25], ["Al", "6h", 0.4594, 0.9188, 0.25], ["Al", "12k", 0.2049, 0.4098, 0.5622], ["Si", "2a", 0, 0, 0]]}}, "notes_on_the_results": {"notes": ["The relaxed crystal is itself among the listed phases, one built by analogy with a form of Mn₃Al₉Si.", "No lower state came from starting with parallel or opposed spins."]}, "run_times": {"relaxation_and_ground_state": ["The learned potential PET-OMat, first guess at the structure, which DFT may not use (26 atoms): 9 s on 4 vCPUs (AMD EPYC).", "r²SCAN single point, 3 runs (26 atoms): from 10 s (5×5×5 k-mesh, light settings) to 13 s (3×3×3 k-mesh, spin-polarised) on 4 vCPUs (Intel Xeon), summing to 34 s.", "r²SCAN single point, 9 runs: from 6 s (26 atoms, 7×7×7 k-mesh) to 31 s (52 atoms, 90 k-points, spin-polarised, light settings) on 16 vCPUs, summing to 2.3 min.", "r²SCAN relaxation, 2 runs (26 atoms): 11 s (5×5×5 k-mesh, 6 steps) and 17 s (7×7×7 k-mesh, 4 steps) on 16 vCPUs (Intel Xeon).", "r²SCAN single point with band energies (26 atoms, 162 k-points, bands at 80 k-points): 9 s on 16 vCPUs (AMD EPYC).", "Together these used 49 vCPU-minutes."]}}